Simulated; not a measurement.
{"formula": "Cs5OBrCl2", "space_group": "Immm", "property": "orbital make-up of the electronic states", "method": {"name": "r²SCAN+rVV10, with Löwdin's projections of the states", "program": "our DFT code", "known_error": "In our tests on 61 crystals, our DFT code and VASP agreed within 0.05 eV on a centre and 1 point on a share nine times in ten, but another choice of orbitals often changes a share by 10 to 60% of itself, and typically moves a centre by 0.1 eV, or by 0.3 for an early metal's d and 0.7 for a metal's p."}, "notes": ["Our DFT code projects the states on free atoms' orbitals, made orthogonal by Löwdin's method, and our own script averages over energy, so counts and shares are approximate.", "A shell's centre is the mean energy of the middle 80% of its filled states, over all its element's atoms, and its marks are the means around their 10% and 90% points. Its count includes its share of the bonds, so a formally empty shell has one too.", "What a shell has below the lowest energy that is counted, as in the 2s bands of N, O and F, is left out, so its count can be short.", "Energies are from the valence-band top, and states are counted down to −12 eV, or −17 for Cs 5p. A shell may have gaps between its marks, so its centre is a mean and needn't be a level. Weight in a distant band can pull a mark far out, and the centre too.", "The shares of the highest filled and the lowest empty state are means over any states that are degenerate with them. Those within 0.3 eV can differ, since a flatter band nearby can outweigh that state.", "The empty d shell of Cs isn't projected on, so the other atoms' shares take in part of that weight.", "These states are calculated without spin–orbit coupling, which would split Br 4p and Cs 5p."], "caution": "Some of these results are doubtful; see the notes after them.", "structure": {"cell": {"a": 5.543, "b": 7.87, "c": 16.663}, "sites": [["Cs", "2a", 0, 0, 0], ["Cs", "8l", 0, 0.2548, 0.3761], ["O", "2b", 0, 0.5, 0.5], ["Br", "2d", 0.5, 0, 0.5], ["Cl", "4i", 0, 0, 0.203]], "relaxed_in": "r²SCAN+rVV10", "starting_structure": "a calculated one from the Alexandria database"}, "values": {"filled_shells": {"Cs 5p": {"electrons_per_atom": 6.0, "centre_eV": -9.73, "lower_mark_eV": -10.3, "upper_mark_eV": -8.8}, "O 2p": {"electrons_per_atom": 5.5, "centre_eV": -0.97, "lower_mark_eV": -1.9, "upper_mark_eV": -0.4}, "Br 4p": {"electrons_per_atom": 5.8, "centre_eV": -4.05, "lower_mark_eV": -4.3, "upper_mark_eV": -4.0}, "Cl 3p": {"electrons_per_atom": 5.8, "centre_eV": -4.25, "lower_mark_eV": -4.4, "upper_mark_eV": -4.0}}, "shares_within_0.3_eV_of_the_valence_band_top_percent": {"O 2p": 89, "the rest": 11}, "shares_within_0.3_eV_of_the_conduction_band_bottom_percent": {"Cl 3p": 1, "the rest": 99}, "shares_of_the_highest_filled_state_percent": {"O 2p": 89, "the rest": 11}, "shares_of_the_lowest_empty_state_percent": {"the rest": 100}}, "ground_state": {"method": "r²SCAN+rVV10", "program": "our DFT code", "energy_above_hull_meV_per_atom": 62, "magnetic_order": "none"}, "notes_on_the_results": {"notes": ["The highest energy at which Cs 5p holds most of the states is −8.30 eV, and the next band begins 3.85 eV above that.", "The rest of the states lies in shells that aren't named, such as most elements' outer s, or in no orbital, as between the atoms. At the conduction-band bottom it is so large that the named shells are a poor description. Most metals' empty p shells aren't projected on, so their neighbours' counts and shares take in part of that weight.", "The remaining notes are on the crystal's structure and ground state.", "At its size, the gap in r²SCAN+rVV10 is typically 20 to 40% too narrow, by our tests, and can be under half the real one."]}, "run_times": {"this_property": ["Our DFT code, r²SCAN+rVV10 single point with density of states (9 atoms, 5×5×5 k-mesh, 11×11×11 k-mesh for the density of states): 51 s on 16 vCPUs (Intel Xeon)."]}}